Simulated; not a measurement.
{"material": "A free film of polar orthorhombic (Pca2₁) HfO2 with (101) faces, 8 layers of cations thick, at its crystal's own lattice, with 1 × (OH⁻ added on the polarisation's positive face and H⁺ added on its negative one) in the cell", "series": ["A free film of polar orthorhombic (Pca2₁) HfO2 with (101) faces, 8 layers of cations thick, at its crystal's own lattice. What changes is what cancels the polarisation's bound charge.", "A free film of a compound in the phase polar orthorhombic (Pca2₁) with (101) faces, 8 layers of cations thick, at its crystal's own lattice, with 1 × (OH⁻ added on the polarisation's positive face and H⁺ added on its negative one) in the cell. What changes is the compound.", "A free film of polar orthorhombic (Pca2₁) HfO2 with (101) faces, at its crystal's own lattice, with 1 × (OH⁻ added on the polarisation's positive face and H⁺ added on its negative one) in the cell. What changes is the thickness.", "A free film of polar orthorhombic (Pca2₁) HfO2 with (101) faces, 8 layers of cations thick, with 1 × (OH⁻ added on the polarisation's positive face and H⁺ added on its negative one) in the cell. What changes is the strain.", "A free film of polar orthorhombic (Pca2₁) HfO2 with (101) faces, 8 layers of cations thick, at its crystal's own lattice, with n × (OH⁻ added on the polarisation's positive face and H⁺ added on its negative one) in the cell. What changes is the number n."], "method": "Plane-wave PAW DFT in VASP 6.6.1, with static nuclei and a 600 eV cutoff, on a neutral periodic film of Hf16O33H2 with 14 Å of vacuum and a dipole correction. It was cut from the crystal's r²SCAN+rVV10 structure (indexed on a cell of 5.225, 5.015 and 5.038 Å at 90.0°, 90.0° and 90.0°), with a face of 5.015 × 7.258 Å at 90.0°. Energies are on a 2×1 k-mesh that is shifted off Γ. Levels are on a 2×2 one with Γ, which can miss a band's edge, and so are HSE06's energies, as differences from r²SCAN+rVV10's. One-shot HSE06 is HSE06's energy and levels on r²SCAN+rVV10's orbitals, without self-consistency. There is no vibrational energy, substrate or electrode. The learned potential PET-MAD, with an electrostatic term of ours, relaxed 792 arrangements of a face on 1 cut of the crystal, with the inside held, and then 38 whole films. It also relaxed 1 start made from the forms that like films take at another thickness or strain, in a smaller cell or in a like compound. With steps from PET-MAD, r²SCAN+rVV10 relaxed 3 structures, and this is the lowest that keeps the phase. The others ended +0.18 and +0.18 eV from it. No larger cell was searched, and no other phase unless this film or a like one fell into it. Every atom was free, with no symmetry. The other functionals' values are single points on that structure and on its crystal's. By our own marks, a film keeps its phase if at most a twentieth of its middle layers' bonds break, as few are new, and as vectors they lie within 0.35 Å of the crystal's on average. A bond that moves by over 1.2 Å counts as broken.", "known_errors": ["We have no measured energy for this sort of ending.", "The crystals' ionisation energies in HSE06, one-shot or self-consistent, against 9 from photoemission on oxides and GaN: 7% off on average (our mark is 10%), and 3 are too large in size; the changes between them are 71% off (mark 50%), and 24 of 27 go the right way. This missed our marks.", "A search with twice the effort, from another seed, found a lower form, by over 0.02 J/m², in 3 of 34 films with an ending or moved ions that keep their phase. The largest gain was 0.09 J/m², or 8% of their mean surface energy.", "The records give the forms so found, but a film with no such start may have missed as much.", "With hydrogen on the faces, the levels depend on which of several nearly tied arrangements is lowest. In 33 of our first 94 watered films with several forms, those within 0.1 eV of each other differed by over 0.5 eV in the vacuum's step, and by up to 1.9 eV, or 30% of an ionisation energy.", "In PBEsol, Quantum ESPRESSO's energies for each area differ from VASP's by 1.1% on average, in 82 of our bare films.", "On average over the 348 of our bare HfO2 films that had both, one-shot HSE06 differs from self-consistent HSE06 by 0.3% in the energy for each area, +0.05 eV (+0.6%) in the ionisation energy and +0.13 eV (+2.5%) in the gap.", "Another code, our DFT code, with its own PAW files, puts the polar, antipolar and tetragonal crystals' r²SCAN+rVV10 energies over the monoclinic's within 2.1 meV per cation of VASP's, and within 3.5%."], "doubts": ["Some of these results are doubtful; see the notes after them."], "thickness_at_the_crystal's_density_nm": 1.45, "r²SCAN+rVV10_phase": "Of the 81 bonds that its middle has as cut, it has broken 0, and it has made 0 new. As vectors they lie 0.11 Å from the crystal's. The coordination there is 6.8. So it keeps its phase.", "energies": {"about": "The film's energy over that of its crystal and the gases, for the area of its two faces, so it's their mean. The cell takes up 1 H2O, as free molecules at 0 K.", "surface_energy_J_per_m2": {"r²SCAN+rVV10": 1.552, "r²SCAN": 1.335, "PBEsol": 1.249, "LDA": 1.411, "one-shot HSE06": 1.252, "HSE06": 1.247, "spread_as_percent_of_the_main_value": 20}, "the_compound's_usual_phase": "monoclinic (P2₁/c)", "the_film's_energy_over_that_phase's_crystal_and_the_gases_meV_per_cation": {"r²SCAN+rVV10": 485.4, "r²SCAN": 440.9, "PBEsol": 414.6, "LDA": 449.2, "one-shot HSE06": 427.3, "HSE06": 426.7}, "its_own_crystal's_part_of_that_meV_per_cation": {"r²SCAN+rVV10": 44.8, "r²SCAN": 61.7, "PBEsol": 60.0, "LDA": 48.6, "one-shot HSE06": 71.9, "HSE06": 72.4}, "energy_of_the_change_from_the_bare_film_eV": {"for": "each pair of charges", "r²SCAN+rVV10": -3.717, "r²SCAN": -3.466, "PBEsol": -3.276, "LDA": -3.613, "one-shot HSE06": -3.087, "HSE06": -3.07, "methods_agree_on_the_sign": "yes"}}, "r²SCAN+rVV10_stress": {"about": "The film's stress beyond its crystal's, as the mean of its two faces. It's positive where a face would shrink, and x is along the cell's first axis.", "surface_stress_N_per_m": {"xx": 0.45, "yy": 5.65, "xy": -1.51}}, "r²SCAN+rVV10_polarisation": {"the_crystal's_bound_charge_by_formal_charges": "0.91 e on each face of the cell (40 μC/cm²), positive on the bottom", "opposite_charge_of_the_moved_ions_e": 1, "cations'_mean_shift_against_the_anions_along_x_y_and_the_normal_A": {"in_the_crystal": [0.0, -0.199, -0.207], "in_the_film's_middle": [0.002, -0.22, -0.234]}, "about_that_shift": "The film's is the crystal's, plus the mean change in each middle cation's offset from the centre of the 8 anions that are its nearest in the unstrained crystal.", "that_shift_in_the_middle_along_the_crystal's_as_percent_of_it": 112}, "levels_eV": {"the_top's_vacuum_over_the_bottom's": {"r²SCAN+rVV10": -0.19, "r²SCAN": -0.2, "PBEsol": -0.17, "LDA": -0.13, "HSE06": -0.28}, "about_the_edges": "Against the vacuum beside each face. The film's own edges are its last filled and first empty levels, wherever in the film they lie. The crystal's edges are those of the bulk, placed by the mean potential at the middle layers' cations, so they leave out surface states and confinement.", "the_film's_own_edges": {"r²SCAN+rVV10": {"top": {"ionisation_energy": 6.06, "electron_affinity": 1.64}, "bottom": {"ionisation_energy": 6.26, "electron_affinity": 1.83}, "gap": 4.43}, "one-shot HSE06": {"top": {"ionisation_energy": 6.82, "electron_affinity": 1.38}, "bottom": {"ionisation_energy": 7.02, "electron_affinity": 1.58}, "gap": 5.44}, "HSE06": {"top": {"ionisation_energy": 6.72, "electron_affinity": 1.43}, "bottom": {"ionisation_energy": 7.0, "electron_affinity": 1.72}, "gap": 5.29}}, "the_crystal's_edges": {"r²SCAN+rVV10": {"top": {"ionisation_energy": 6.16, "electron_affinity": 1.25}, "bottom": {"ionisation_energy": 6.36, "electron_affinity": 1.45}, "gap": 4.91}, "one-shot HSE06": {"top": {"ionisation_energy": 6.92, "electron_affinity": 0.76}, "bottom": {"ionisation_energy": 7.12, "electron_affinity": 0.96}, "gap": 6.15}, "HSE06": {"top": {"ionisation_energy": 6.8, "electron_affinity": 0.74}, "bottom": {"ionisation_energy": 7.08, "electron_affinity": 1.02}, "gap": 6.06}}, "change_in_the_crystal's_ionisation_energy_from_the_bare_film_as_the_faces'_mean": {"r²SCAN+rVV10": -0.52, "one-shot HSE06": -0.51, "HSE06": -0.55, "methods_agree_on_the_sign": "yes"}}, "r²SCAN+rVV10_structure": {"about": "Coordinations are Hoppe's effective ones, with their weighted bond lengths. An anion's charge is Bader's, with its hydrogens'. A face's anions are those down to 1.2 Å under its outer layer of cations.", "space_group_within_0.05_A": "P1", "its_cut_leaves_two_like_faces": false, "the_crystal": {"coordination": 6.8, "bond_A": 2.131, "bader_charge_e": 2.66, "anions": ["4 O on 3 cations at 2.10 Å, -1.32 e", "4 O on 4 cations at 2.17 Å, -1.34 e"]}, "layers_of_cations_from_the_top": {"coordination": [5.1, 6.5, 6.8, 6.8, 6.7, 6.8, 6.8, 5.3], "bond_A": [2.065, 2.124, 2.131, 2.132, 2.132, 2.141, 2.159, 2.071], "bader_charge_e": [2.6, 2.66, 2.66, 2.66, 2.66, 2.67, 2.65, 2.6]}, "spacings_between_them_A": [1.615, 1.912, 1.781, 1.82, 1.816, 1.837, 1.639], "their_changes_from_the_crystal's_percent": [-10.9, 5.4, -1.8, 0.4, 0.1, 1.3, -9.6], "each_face's_anions_and_any_foreign_ones_inside": {"top": ["1 O on 2 cations at 1.97 Å, -1.25 e", "3 O on 3 cations at 2.13 Å, -1.32 e", "1 OH on 2 cations at 2.22 Å, -0.70 e"], "bottom": ["1 O on 2 cations at 2.02 Å, -1.28 e", "3 O on 3 cations at 2.16 Å, -1.32 e", "1 OH on 2 cations at 2.20 Å, -0.69 e"]}, "cell_A": [[5.015, 0.0, 0.0], [0.0, 7.258, 0.0], [0.0, 0.0, 28.9]], "fractional_positions": {"H": "0.0908 0.9700 0.7577; 0.8050 0.2050 0.2423", "O": "0.8977 0.9728 0.7557; 0.5695 0.4711 0.7273; 0.0658 0.6027 0.7203; 0.4640 0.9932 0.7190; 0.0659 0.2244 0.6896; 0.4565 0.7297 0.6605; 0.9213 0.8559 0.6590; 0.5305 0.2486 0.6565; 0.9289 0.4892 0.6262; 0.5419 0.9897 0.5982; 0.0722 0.1145 0.5963; 0.4628 0.5053 0.5940; 0.0733 0.7499 0.5637; 0.4569 0.2488 0.5348; 0.9233 0.3756 0.5329; 0.5381 0.7641 0.5318; 0.9167 0.0116 0.5026; 0.5427 0.5063 0.4722; 0.0786 0.6405 0.4714; 0.4537 0.0246 0.4684; 0.0881 0.2696 0.4409; 0.9142 0.9124 0.4109; 0.4581 0.7727 0.4103; 0.5489 0.2789 0.4025; 0.9124 0.5382 0.3822; 0.0785 0.1946 0.3493; 0.4443 0.5547 0.3452; 0.5447 0.0274 0.3401; 0.1004 0.8355 0.3270; 0.8602 0.5410 0.2924; 0.3988 0.3217 0.2783; 0.8700 0.1497 0.2703; 0.3535 0.8240 0.2526", "Hf": "0.7141 0.2151 0.7187; 0.7356 0.7445 0.7157; 0.2534 0.4786 0.6682; 0.2696 0.0015 0.6544; 0.7293 0.7279 0.5996; 0.7312 0.2666 0.5908; 0.2646 0.9907 0.5374; 0.2674 0.5223 0.5297; 0.7325 0.2467 0.4734; 0.7305 0.7842 0.4678; 0.2694 0.5047 0.4136; 0.2703 0.0462 0.4019; 0.7487 0.7674 0.3548; 0.7235 0.3171 0.3335; 0.2492 0.0553 0.2887; 0.2414 0.5969 0.2862"}}, "notes_on_the_results": {"doubts": ["The bare film that its change counts from is only metastable, 0.27 J/m² over one that has left the phase, in r²SCAN+rVV10."]}, "run_times": ["a crystal's r²SCAN+rVV10 relaxation in VASP, with steps from PET-MAD (12 atoms): 430 s on 8 vCPUs (AMD EPYC).", "a search of the faces with the learned potential PET-MAD, 5 runs (48 to 51 atoms): 234 to 490 s each on 16 vCPUs (AMD EPYC, Intel Xeon).", "a film's r²SCAN+rVV10 relaxation in VASP, with steps from PET-MAD, 7 runs (48 to 51 atoms): 357 to 1,307 s each on 16 vCPUs (AMD EPYC, Intel Xeon).", "relaxations with the learned potential PET-MAD, 6 runs (48 to 51 atoms): 28 to 105 s each on 8 vCPUs (AMD EPYC, Intel Xeon).", "a film's single points in VASP, in r²SCAN+rVV10, r²SCAN, PBEsol and the LDA, with Bader's charges by critic2, 2 runs (48 to 51 atoms): 694 to 699 s each on 16 vCPUs (AMD EPYC).", "a film's one-shot HSE06 single point in VASP, after one in r²SCAN+rVV10, 2 runs (48 to 51 atoms): 461 to 722 s each on 16 vCPUs (AMD EPYC, Intel Xeon).", "a film's HSE06 single point in VASP, after one in r²SCAN+rVV10, 2 runs (48 to 51 atoms): 2,702 to 3,034 s each on 32 vCPUs (AMD EPYC, Intel Xeon).", "a crystal's single points in VASP, in r²SCAN+rVV10, r²SCAN, PBEsol and the LDA, with Bader's charges by critic2, 2 runs (12 atoms): 183 to 257 s each on 8 vCPUs (AMD EPYC).", "a crystal's one-shot HSE06 single point in VASP, after one in r²SCAN+rVV10, 3 runs (12 atoms): 124 to 227 s each on 8 vCPUs (AMD EPYC).", "a crystal's HSE06 single point in VASP, after one in r²SCAN+rVV10, 3 runs (12 atoms): 583 to 751 s each on 32 vCPUs (AMD EPYC).", "a crystal's r²SCAN+rVV10 relaxation in VASP, with steps from PET-MAD (12 atoms): 473 s on 16 vCPUs (AMD EPYC).", "a crystal's single points in VASP, in r²SCAN+rVV10, r²SCAN, PBEsol and the LDA, with Bader's charges by critic2 (12 atoms): 176 s on 16 vCPUs (AMD EPYC).", "a molecule's r²SCAN+rVV10 relaxation in VASP, and its single points in the other functionals (3 atoms): 457 s on 16 vCPUs (AMD EPYC)."]}